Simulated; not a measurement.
{"material": "amorphous Si₆₆Ca₂₁Y₁₃ oxynitride with 29% N", "nominal_atomic_percent": {"Ca": 8.38, "N": 17.43, "O": 42.67, "Si": 26.33, "Y": 5.19}, "how_its_cells_were_made": "The learned potential PET-MAD-S 1.6 cooled 6 melts of about 98 atoms (starting temperature 3600 to 4400 K) at 79 to 96 K/ps, with its pressure corrected to DFT's, to 45% of their starting temperature, and then to 300 K in a few ps. VASP, in r²SCAN+rVV10 without spin, then relaxed each glass's atoms and volume at 0 K. Springs kept the hot anions from pairing. So fast a quench leaves more disorder than a real glass has, and the composition may really crystallise or unmix.", "cell": "Number 4 of 6. One cell's values scatter about the glass's.", "atoms_in_the_cell": {"Ca": 8, "N": 17, "O": 42, "Si": 26, "Y": 5}, "structure": {"method": "A learned potential's quench, last relaxed in r²SCAN+rVV10 by our DFT code.", "cubic_cell_side_angstrom": 10.834, "positions_angstrom": {"Ca": [[8.46, 6.88, 0.53], [8.85, 6.59, 7.85], [4.24, 8.31, 6.6], [10.67, 3.79, 5.93], [1.28, 9.76, 8.61], [4.74, 0.82, 4.82], [5.14, 0.81, 9.02], [5.87, 9.4, 1.88]], "N": [[1.82, 5.73, 8.6], [3.21, 2.65, 1.3], [1.3, 3.81, 10.47], [1.58, 5.91, 1.83], [8.33, 1.95, 2.08], [10.75, 3.47, 1.92], [0.11, 10.7, 5.44], [4.28, 3.83, 4.06], [3.08, 2.02, 9.27], [10.08, 4.72, 8.58], [5.9, 9.15, 10.34], [8.47, 2.39, 8.96], [5.48, 0.95, 2.56], [2.34, 1.63, 4.48], [3.52, 2.99, 6.58], [8.52, 4.15, 0.26], [6.95, 5.35, 3.84]], "O": [[6.55, 9.06, 7.61], [3.72, 9.02, 0.76], [5.97, 3.33, 1.96], [4.91, 6.95, 2.86], [1.13, 3.16, 7.77], [8.5, 4.73, 6.02], [3.64, 9.69, 8.92], [3.99, 7.19, 9.67], [8.38, 10.23, 5.96], [1.27, 8.32, 0.34], [5.78, 9.66, 5.23], [9.97, 5.51, 4.08], [2.11, 0.75, 7.07], [9.58, 0.66, 10.79], [2.1, 9.02, 2.77], [10.18, 7.83, 2.01], [1.78, 4.32, 4.71], [3.82, 4.57, 10.17], [8.18, 7.98, 9.44], [2.63, 9.89, 5.15], [7.48, 7.71, 2.66], [7.52, 4.88, 8.83], [8.9, 7.24, 5.23], [10.57, 5.97, 0.28], [10.34, 0.17, 2.48], [8.04, 10.13, 1.85], [0.47, 8.07, 4.47], [6.77, 2.64, 4.33], [0.36, 6.21, 6.35], [5.58, 3.14, 8.33], [1.83, 0.05, 0.88], [5.49, 1.99, 10.81], [6.49, 5.9, 1.05], [5.88, 4.29, 6.09], [6.28, 0.84, 6.79], [2.19, 8.07, 7.26], [9.28, 1.93, 6.13], [10.74, 7.84, 8.33], [7.67, 10.69, 9.19], [2.99, 7.37, 4.74], [9.98, 0.23, 8.08], [4.36, 5.48, 7.76]], "Si": [[9.2, 3.27, 1.43], [1.67, 0.41, 5.49], [2.07, 8.58, 4.33], [6.4, 6.47, 2.56], [6.79, 10.17, 6.39], [2.88, 3.11, 10.52], [0.81, 4.36, 8.91], [7.12, 9.14, 9.23], [8.81, 4.0, 9.4], [2.49, 2.21, 7.76], [2.2, 9.39, 1.18], [6.76, 2.09, 2.75], [4.32, 8.76, 10.05], [2.94, 3.22, 4.93], [8.95, 0.85, 9.27], [9.7, 0.39, 6.39], [1.09, 7.01, 7.68], [0.68, 4.71, 0.98], [5.88, 4.08, 4.44], [10.52, 6.77, 5.01], [9.08, 0.47, 1.52], [8.38, 5.64, 4.71], [0.55, 7.11, 1.19], [4.8, 2.1, 1.44], [3.44, 5.79, 9.11], [4.75, 3.97, 7.25]], "Y": [[6.19, 4.13, 10.51], [9.26, 9.14, 3.43], [7.49, 2.88, 7.0], [1.34, 1.59, 2.3], [3.17, 5.71, 3.33]]}}, "density": {"method": "The volume that VASP's r²SCAN+rVV10 gave after the learned potential's quench.", "known_error": "It was 4% from the measured density (root mean square) in 45 oxide glasses and dense films.", "g_per_cm3": 3.14}, "thermal_conductivity": {"method": "Calculated by the harmonic theory of Allen and Feldman, in r²SCAN+rVV10 without spin, by our plane-wave PAW DFT code. That relaxed the cell's atoms again at its volume, to 0.003 eV/Å, and found its force constants by perturbation theory, at 500 eV and Γ. They were interpolated to 4×4×4 wavevectors, with the long-ranged forces of the Born charges. A mode's diffusivity sums its couplings to the others by the heat flux, and we gave that sum's delta function a Gaussian's standard deviation of 1.4 meV, which is four spacings of the lower half of the modes. The modes have Bose–Einstein statistics, and the structure is frozen at every temperature. Anharmonicity, the long free paths of sound waves, any electrons' heat and a film's interfaces are left out.", "known_error": "It usually reads low, and it failed its check on films. For about 55 bulk oxide glasses at room temperature, it gave a median 0.8 of the measured value, and 0.65 to 1.1 for eight in ten. About a quarter of those were measured as diffusivities, which we multiplied by our own heat capacities. For 19 oxide and nitride films the median was 0.8 too, but that range was 0.5 to 1.6, and it predicted the changes between one laboratory's films no better than assuming none. In–Zn and In–Ga–Zn oxides read 0.45 to 0.75, and no oxide of Hf or Zr could be checked. Other temperatures are nearly unchecked, and the cold values can be much lower still, as Si₃N₄'s was at 100 K.", "at_300_k_w_per_m_k": 0.864, "along_x_y_and_z_at_300_k_w_per_m_k": [0.962, 0.867, 0.765], "by_temperature_w_per_m_k": {"100 K": 0.448, "150 K": 0.616, "200 K": 0.728, "250 K": 0.807, "300 K": 0.864, "400 K": 0.942, "500 K": 0.989, "600 K": 1.02}}, "dielectric_response": {"method": "Perturbation theory in r²SCAN+rVV10 by our DFT code, on a shifted 2×2×2 mesh, with the ions' part from the harmonic modes at Γ. One soft mode can dominate that part in a cell.", "known_error": "These weren't themselves checked against measurements. In 356 oxide cells both constants were a median 2% above those of a method in VASP, whose static constant erred by about 25% against measured oxides. That one was 1.6 to 1.8 times too high for five of nine films with much La or Zr, and only 0.4 to 0.6 of the four highest measured constants, those of Nb₂O₅, SrTa₂O₆, LaLuO₃ and a bismuth borate.", "electronic_dielectric_constant": 3.13, "static_dielectric_constant": 9.53, "mean_born_charges_e": {"Ca": 2.42, "N": -2.22, "O": -1.9, "Si": 3.07, "Y": 3.67}}, "run_times": ["r²SCAN+rVV10 relaxation, perturbation theory with a field and Allen–Feldman sums in our DFT code (98 atoms): 443 s on 16 vCPUs (AMD EPYC)."]}